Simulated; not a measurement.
{"formula": "In3GaO6", "space_group": "R-3", "property": "point defect", "of": {"defect": "Mg on In's site"}, "method": {"name": "HSE06 supercell at one k-point, with the atoms held where r²SCAN left them after a search in PBEsol, and corrected for its size", "program": "VASP 6.6.1, with our DFT code for the band gap and the permittivities, and pydefect 0.10.1 for the correction", "known_error": "Only two deep acceptors' levels were checked, which were 0.06 and 0.13 eV deeper than measured; it binds localised holes less deeply than our study in r²SCAN, by up to 2 eV in the widest gaps."}, "notes": ["Charges from +3 to −1 were calculated, in a supercell of 80 atoms whose images lie 10.6 Å apart. There, at one mean-value k-point, away from Γ, VASP relaxed 14 defect structures with PBEsol, and then, with r²SCAN, the best at each charge that the defect held. A relaxation stops, often at its first step in the second functional, once it is predicted to gain under 4 meV more in the first or 8 meV in the second, and that gain is counted. One that runs out of steps may have up to 50 meV left. The size correction (after Kumagai and Oba) uses a static permittivity of 10.4 to 11.8 by axis.", "This Mg has no valence electron left to give once the defect's charge is −1, so at +1 the further holes are on the host's atoms, some of which may have formed a new bond. Only the nearest neighbours are listed, so longer bonds may be left out.", "The remaining notes are on the crystal's structure and ground state.", "The gap of an oxide of Zn, Cd, In or tetravalent Sn in r²SCAN is often half the real one."], "caution": "Some of these results are doubtful; see the notes after them.", "structure": {"cell": {"a": 8.94, "c": 10.578}, "sites": [["In", "18f", 0.0426, 0.2667, 0.2067], ["Ga", "3a", 0, 0, 0], ["Ga", "3b", 0, 0, 0.5], ["O", "18f", 0.0241, 0.2036, 0.4026], ["O", "18f", 0.0268, 0.185, 0.883]], "relaxed_in": "r²SCAN", "starting_structure": "a calculated one from the Alexandria database"}, "values": {"host_band_gap_eV": 3.0, "stable_charges": [2, 1, -1], "transition_levels": [{"charges": "+2/+1", "above_valence_band_eV": 0.56, "below_conduction_band_eV": 2.43}, {"charges": "+1/-1", "above_valence_band_eV": 0.94, "below_conduction_band_eV": 2.06}]}, "ground_state": {"method": "r²SCAN", "program": "our DFT code", "energy_above_hull_meV_per_atom": 20, "magnetic_order": "none"}, "notes_on_the_results": {"notes": ["VASP then ran HSE06 on four of the defect's structures and on the perfect cell, with the atoms held. Those are the states that were stable in r²SCAN or might become so, and the hybrid hasn't tested any other charge. The valence-band top is the perfect cell's highest level, moved by r²SCAN's step from its k-point to the true top, and the gap of 3.0 eV is HSE06's by our DFT code.", "As the Fermi level rises through the gap, the defect's charge goes from +2 to +1, then −1. (+2/+1) lies 0.56 eV above the valence-band top and 2.43 eV below the conduction-band bottom. (+1/−1) lies 0.94 eV above the valence-band top and 2.06 eV below the conduction-band bottom. It takes more than one electron at once (negative U), and there the charge 0 lies 0.23 eV higher.", "Counting from the valence-band top, the study from r²SCAN's energies, in the same gap, has (+2/0) unsettled at 0.63 eV; (0/−1) at 1.05 eV. That study's energy at a charge of 0 isn't plain r²SCAN's, whose self-interaction tends to spread a carrier. The trapped hole's energy is taken from its orbital, as calculated in the same structure without that carrier.", "At a charge of −1, it has 6 O at 2.08 to 2.26 Å, where In had 6 O at 2.13 to 2.25 Å. At a charge of +1, it has 6 O at 1.95 to 2.27 Å, where In had 6 O at 2.13 to 2.25 Å, and lies 0.3 Å off the site, and one O atom has moved 1.4 Å off its site. At a charge of +2, with one unpaired electron and 86% of the atoms' spin on two O, it has 6 O at 1.99 to 2.32 Å, where In had 6 O at 2.13 to 2.25 Å, and lies 0.5 Å off the site, and one O atom has moved 1.5 Å off its site.", "At a charge of +2, HSE06 leaves a force of 2.6 eV/Å, net of any in the perfect cell, on an atom, so that state might gain up to some tenths of an eV by relaxing. With self-interaction taken out, the study in r²SCAN traps a hole 1.05 eV from the valence-band top, at a charge of 0. Methods can differ by half an eV or more on such a carrier, even on one structure.", "HSE06 often makes so wide a gap too narrow, by a few tenths of an eV or, in the widest, by over 2 eV, so levels may lie further from one edge or both than is given, and one just inside the true gap may be missed."]}, "run_times": {"this_property": ["Our DFT code, r²SCAN single point (20 atoms, 54 k-points): 14 s on 4 vCPUs (Intel Xeon).", "Our DFT code, HSE06 single point with band energies (20 atoms, 54 k-points, bands at 2 k-points): 84 s on 16 vCPUs (AMD EPYC).", "Our DFT code, r²SCAN single point with band energies (20 atoms, 81 k-points, bands at 4 k-points): 14 s on 4 vCPUs (AMD EPYC).", "Our DFT code, r²SCAN DFPT Γ-point phonons, permittivity and Born charges with their ground state (20 atoms, 54 k-points, further k-points of its own for the field's response): 79 s on 16 vCPUs (AMD EPYC).", "pydefect, finite-size charge corrections, 26 runs: 2 to 4 s each on 4 vCPUs, summing to 65 s.", "Its runs, timed or not, include those on the perfect crystal, and the semilocal search for the defect's structures."]}}